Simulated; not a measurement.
{"formula": "AgSnTeS4", "space_group": "Imma", "property": "Bader charges", "method": {"name": "r²SCAN, with Bader's analysis of the density", "program": "our DFT code", "known_error": "In our tests on over 100 crystals, our DFT code's and VASP's mean charges of an element differed by 0.01 e in the median, and by about 0.3 e at most, in perchlorates, where our DFT code's match a calculation with all the electrons."}, "notes": ["Sites are numbered by element in the order of the structure's list, and are given only where an element's atoms differ by 0.05 e or more.", "A Bader charge is not an oxidation state: in a salt it's usually smaller, and in an alloy it also counts how the atoms share the space.", "Our own script averages the atoms' charges, and gives any maximum of the density on a bond between two like atoms of a non-metal or metalloid to those atoms.", "Electrons between the atoms, as in an electride, count as an atom's unless the density has a maximum there.", "The values leave out spin–orbit coupling."], "values": {"mean_charges_e": {"Ag": 0.49, "Sn": 1.45, "Te": 1.16, "S": -0.78}, "charges_of_unlike_sites_e": {"S1": -0.8, "S2": -0.75}, "mean_basin_volumes_Å3": {"Ag": 22.8, "Sn": 17.0, "Te": 21.3, "S": 26.8}}, "structure": {"cell": {"a": 7.682, "b": 8.266, "c": 10.599}, "sites": [["Ag", "4e", 0, 0.25, 0.6415], ["Sn", "4c", 0.25, 0.25, 0.25], ["Te", "4a", 0, 0, 0], ["S", "8h", 0, 0.0252, 0.2516], ["S", "8i", 0.232, 0.25, -0.0017]], "relaxed_in": "r²SCAN", "starting_structure": "a calculated one from the Alexandria database"}, "ground_state": {"method": "r²SCAN", "program": "our DFT code", "energy_above_hull_meV_per_atom": 122, "magnetic_order": "none"}, "run_times": {"this_property": ["Our DFT code, r²SCAN single point with Bader charges (14 atoms, 288 k-points): 12 s on 16 vCPUs (AMD EPYC)."]}}